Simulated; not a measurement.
{"formula": "Cs4CuO2", "space_group": "C2/m", "property": "electric field gradients and quadrupole couplings", "method": {"name": "r²SCAN+rVV10", "program": "dft", "known_error": "In our tests on 74 crystals, 83 quadrupole couplings of various elements lay typically 10% from the measured ones, and within 25% four times in five, though small ones can be far off."}, "notes": ["The gradients are for atoms at rest. Vzz is the tensor's principal value of largest size. A coupling is the size of eQVzz/h, for the isotope's tabulated quadrupole moment Q (Stone, IAEA, INDC(NDS)-0833, 2021). A site's number counts its element's sites in the structure's order."], "caution": "Some of these results are doubtful; see the notes after them.", "structure": {"cell": {"a": 14.162, "b": 4.298, "c": 11.559, "beta": 124.01}, "sites": [["Cs", "4i", 0.26, 0, 0.8671], ["Cs", "4i", 0.4711, 0, 0.7375], ["Cu", "2a", 0, 0, 0], ["O", "4i", 0.0933, 0, 0.9406]], "relaxed_in": "r²SCAN+rVV10", "starting_structure": "a guess, made by putting other elements into another crystal's structure, and relaxing or resizing it with learned potentials"}, "values": {"sites": {"Cs1": {"Vzz_1e21_V_per_m2": -4.23, "asymmetry": 0.52, "isotope": "133Cs", "quadrupole_coupling_size_MHz": 0.351, "highest_NQR_line_MHz": 0.073}, "Cs2": {"Vzz_1e21_V_per_m2": 15.1, "asymmetry": 0.27, "isotope": "133Cs", "quadrupole_coupling_size_MHz": 1.25, "highest_NQR_line_MHz": 0.266}, "Cu": {"Vzz_1e21_V_per_m2": -11.4, "asymmetry": 0.06, "Vzz_axis": "towards a neighbouring O", "isotope": "63Cu", "quadrupole_coupling_size_MHz": 60.6, "highest_NQR_line_MHz": 30.3}, "O": {"Vzz_1e21_V_per_m2": 5.66, "asymmetry": 0.09, "isotope": "17O", "quadrupole_coupling_size_MHz": 3.5, "highest_NQR_line_MHz": 1.05}}}, "ground_state": {"method": "r²SCAN+rVV10", "program": "dft", "energy_above_hull_meV_per_atom": 0, "magnetic_order": "none"}, "notes_on_the_results": {"notes": ["By Löwdin's projections, Cu's d orbitals hold 9.56 electrons, and dxy + dx²−y² − (dxz + dyz)/2 − dz² is +0.34, with z along the axis of Vzz. These counts move charge from anions to cations, so they compare only between sites with like neighbours, and to about 0.03 electron. A positive imbalance makes Vzz more positive, but uneven p orbitals, which aren't counted, often outweigh it.", "At Cs1, Cs2 and O, a coarser mesh of k-points may change the gradient by up to a quarter, or by 0.04 × 10²¹ V/m² where it is small."]}, "run_times": {"this_property": ["r²SCAN+rVV10 single point with electric field gradients, 2 runs (7 atoms): 26 s (756 k-points) and 54 s (1,470 k-points) on 16 vCPUs (Intel Xeon).", "r²SCAN+rVV10 single point (7 atoms, 400 k-points): 22 s on 16 vCPUs (Intel Xeon).", "Together these used 27 vCPU-minutes."]}}